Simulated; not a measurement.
{"formula": "SrReO4F", "space_group": "C2/m", "property": "band gap", "method": {"name": "HSE06, without phonons or spin–orbit coupling, but for the values that name the coupling", "program": "dft"}, "notes": ["The change that spin–orbit coupling makes to the gap is from HSE06 made self-consistent with it.", "Coordinates of k are in the reciprocal axes of the conventional cell."], "structure": {"cell": {"a": 9.921, "b": 7.909, "c": 7.313, "beta": 106.51}, "sites": [["Sr", "4i", 0.191, 0, 0.1184], ["Re", "4i", 0.3525, 0, 0.7336], ["O", "4i", 0.2757, 0, 0.4914], ["O", "4i", 0.4673, 0, 0.2209], ["O", "8j", 0.1973, 0.3234, 0.1612], ["F", "4i", 0.0258, 0, 0.8217]], "relaxed_in": "r²SCAN", "starting_structure": "a calculated one from the Alexandria database"}, "values": {"band_gap_eV": 5.39, "gap_type": "indirect", "valence_top_at": "zone-boundary point k = (0.5, 0.5, 0)", "conduction_bottom_at": "zone-boundary point k = (0, 0, 0.5)", "least_direct_gap_eV": 5.45, "least_direct_gap_at": "zone-boundary point k = (0, 0, 0.5)", "band_gap_with_spin_orbit_eV": 5.37, "least_direct_gap_with_spin_orbit_eV": 5.43}, "ground_state": {"method": "r²SCAN", "program": "dft", "energy_above_hull_meV_per_atom": 81, "band_gap_eV": 4.04, "band_gap_with_spin_orbit_eV": 4.02, "magnetic_order": "none"}, "notes_on_the_results": {"on_the_method": {"known_error": "In our tests on 35 oxides of early transition metals to which it gave over 4 eV, HSE06's gap was always wider than the measured one, mostly an edge of absorption, by 1.0 eV on average."}}, "run_times": {"this_property": ["HSE06 single point with band energies, 2 runs (14 atoms, 18 k-points): 5 s (bands at 1 k-point) and 6 s (bands at 4 k-points) on 16 vCPUs (AMD EPYC).", "HSE06+SOC single point with band energies (14 atoms, 18 k-points, bands at 1 k-point): 26 s on 16 vCPUs (AMD EPYC).", "Together these used 9.9 vCPU-minutes."]}}